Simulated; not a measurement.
{"formula": "La3Mg2Ag3In", "space_group": "Amm2", "property": "relaxed structure and formation energy", "method": {"name": "r²SCAN", "program": "dft", "known_error": "On alloys and other crystals with few anions or none in our tests, it missed measured formation enthalpies by 0.05 eV per atom and volumes by 1.5% on average. Its competing phases and elements may have used any of our builds. Put on one zero, their energies agreed within 0.13 meV per atom in nine of ten, but about one magnetic run in fifty ended in another state."}, "notes": ["A learned potential took the relaxation's first steps, and DFT finished it. No distortion of lower symmetry was looked for, except any that an order of spins or orbitals brings, so the crystal may be unstable against one.", "The hull is built from a list of measured and predicted phases of these elements, in the same method. Most of those were relaxed by a learned potential and then loosely by DFT, which in a few left the potential's cell as it was.", "In our tests the cohesive energies of 22 transition metals missed by 0.4 eV per atom on average, and a compound carries its elements' errors in proportion.", "The states at the Fermi level are averaged over about 0.1 eV.", "A label such as La1 counts that element's sites, in the structure's order.", "The formation energy is relative to double hcp La, hcp Mg, fcc Ag and tetragonal In.", "Our list of phases has no other structure of this formula, so none was compared."], "values": {"formation_energy_eV_per_atom": -0.361, "energy_above_hull_meV_per_atom": 9, "cohesive_energy_eV_per_atom": 3.27, "band_gap_eV": 0.0, "states_at_fermi_level_per_eV_per_atom": 0.9, "unenhanced_sommerfeld_coefficient_mJ_per_K2_per_mol_of_atoms": 2.11, "density_g_per_cm3": 6.4, "volume_Å3_per_atom": 26.06, "magnetic_order": "none", "dimensions_of_bonding": 3, "is_polar": true, "nearest_neighbours_Å": {"Mg–Ag": 2.86, "Ag–In": 2.97, "La–Ag": 3.22}, "neighbours": {"La1": "5 Ag (4 at 3.22 and 1 at 3.24 Å), 2 In at 3.46 Å, 4 Mg at 3.65 Å and 2 La at 3.94 Å", "La2": "5 Ag (1 at 3.23 and 4 at 3.25 Å), 2 In at 3.54 Å, 4 Mg (2 at 3.55 and 2 at 3.59 Å) and 1 La at 3.94 Å", "Mg": "4 Ag (2 at 2.86, 1 at 3.02 and 1 at 3.04 Å), 1 Mg at 3.13 Å, 1 In at 3.18 Å and 6 La (2 at 3.55, 2 at 3.59 and 2 at 3.65 Å)", "Ag1": "4 Mg at 2.86 Å, 2 In at 2.97 Å and 3 La (2 at 3.23 and 1 at 3.24 Å)", "Ag2": "2 Mg at 3.02 and 3.04 Å, 1 In at 3.07 Å and 6 La (2 at 3.22 and 4 at 3.25 Å)", "In": "4 Ag (2 at 2.97 and 2 at 3.07 Å), 2 Mg at 3.18 Å and 6 La (2 at 3.46 and 4 at 3.54 Å)"}, "lowest_mixture_of_other_formulas": [{"formula": "LaAg2", "space_group": "Imma", "share_of_atoms": 0.333, "formation_energy_eV_per_atom": -0.3, "structure_is_from": "the Materials Project"}, {"formula": "LaMgAg", "space_group": "P-62m", "share_of_atoms": 0.333, "formation_energy_eV_per_atom": -0.268, "structure_is_from": "the Materials Project"}, {"formula": "LaMgIn", "space_group": "P-62m", "share_of_atoms": 0.333, "formation_energy_eV_per_atom": -0.542, "structure_is_by_analogy": true}], "energy_above_that_mixture_meV_per_atom": 9}, "structure": {"cell": {"a": 4.492, "b": 13.354, "c": 7.819}, "sites": [["La", "2a", 0, 0, 0], ["La", "4d", 0, 0.2039, 0.3639], ["Mg", "4e", 0.5, 0.1173, 0.6906], ["Ag", "2a", 0, 0, 0.5851], ["Ag", "4e", 0.5, 0.1682, 0.0695], ["In", "2b", 0.5, 0, 0.3374]], "relaxed_in": "r²SCAN", "before_relaxation": {"source": "a calculated one, made by putting other elements into a structure from the Materials Project or the Crystallography Open Database and relaxing it with the learned potential PET-OMat", "space_group": "Amm2", "cell": {"a": 4.367, "b": 13.631, "c": 7.987}, "sites": [["La", "2a", 0, 0, 0], ["La", "4d", 0, 0.202, 0.363], ["Mg", "4e", 0.5, 0.1191, 0.6942], ["Ag", "2a", 0, 0, 0.5833], ["Ag", "4e", 0.5, 0.1697, 0.0688], ["In", "2b", 0.5, 0, 0.3331]]}}, "notes_on_the_results": {"notes": ["The relaxed crystal is itself among the listed phases, one built by analogy with a form of Ce₃Mg₂Au₃In.", "No lower state came from starting with parallel or opposed spins."]}, "run_times": {"relaxation_and_ground_state": ["The learned potential PET-MAD, first guess at the structure, which DFT may not use (9 atoms): 11 s on 4 vCPUs (Intel Xeon).", "r²SCAN single point, 7 runs (9 atoms): from 15 s (144 k-points, light settings) to 51 s (144 k-points, spin-polarised, light settings) on 4 vCPUs (AMD EPYC), summing to 3.8 min.", "r²SCAN single point, 5 runs (spin-polarised, light settings): from 15 s (9 atoms, 144 k-points) to 42 s (18 atoms, 72 k-points) on 16 vCPUs (AMD EPYC), summing to 2.4 min.", "r²SCAN relaxation (9 atoms, 180 k-points, 6 steps): 17 s on 16 vCPUs (AMD EPYC).", "r²SCAN single point with band energies (9 atoms, 180 k-points, bands at 168 k-points): 21 s on 16 vCPUs (AMD EPYC).", "Together these used 64 vCPU-minutes."]}}